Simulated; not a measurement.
{"formula": "Sr2RhSbO6", "space_group": "P2_1/c", "property": "point defect", "of": {"defect": "Rh vacancy"}, "method": {"name": "HSE06 supercell at one k-point, with the atoms held where r²SCAN left them after a search in PBEsol, and corrected for its size", "program": "VASP 6.6.1, with our DFT code for the band gap and the permittivities, and pydefect 0.10.1 for the correction", "known_error": "This sort of defect wasn't checked systematically, but donors' levels deeper than 0.1 eV were 0.3 eV from measured ones on average, and anion vacancies' 0.5 eV; it binds localised holes less deeply than our study in r²SCAN, by up to 2 eV in the widest gaps."}, "notes": ["Charges from +1 to −3 were calculated, in a supercell of 80 atoms whose images lie 11.2 Å apart. There, at one mean-value k-point, away from Γ, VASP relaxed 17 defect structures with PBEsol, and then, with r²SCAN, the best at each charge that the defect held. A relaxation stops, often at its first step in the second functional, once it is predicted to gain under 4 meV more in the first or 8 meV in the second, and that gain is counted. One that runs out of steps may have up to 50 meV left. The size correction (after Kumagai and Oba) uses a static permittivity of 14.4 to 15.7 by axis.", "At a charge of −1 or above, the vacancy's holes can bond the anions around it in many ways. So further starting structures brought those anions together, or moved one towards the empty site. The most promising new structures, if any, were also relaxed in r²SCAN, and count where it finds them clearly lower. A still lower one isn't ruled out."], "caution": "Some of these results are doubtful; see the notes after them.", "structure": {"cell": {"a": 5.649, "b": 5.61, "c": 9.743, "beta": 125.35}, "sites": [["Sr", "4e", 0.2438, 0.0292, 0.7491], ["Rh", "2a", 0, 0, 0], ["Sb", "2d", 0.5, 0, 0.5], ["O", "4e", 0.1867, 0.2125, 0.464], ["O", "4e", 0.253, 0.7211, 0.464], ["O", "4e", 0.3238, 0.0086, 0.255]], "relaxed_in": "r²SCAN", "starting_structure": "a calculated one from the Alexandria database"}, "values": {"host_band_gap_eV": 2.03, "stable_charges": null, "transition_levels": [{"charges": "0/-1", "above_valence_band_eV": null, "below_conduction_band_eV": null}, {"charges": "-1/-2", "above_valence_band_eV": null, "below_conduction_band_eV": null}, {"charges": "-2/-3", "above_valence_band_eV": 0.73, "below_conduction_band_eV": 1.3}]}, "ground_state": {"method": "r²SCAN", "program": "our DFT code", "energy_above_hull_meV_per_atom": 19, "magnetic_order": "none"}, "notes_on_the_results": {"notes": ["VASP then ran HSE06 on two of the defect's structures and on the perfect cell, with the atoms held. Those are the states that were stable in r²SCAN or might become so, and the hybrid hasn't tested any other charge. The valence-band top is the perfect cell's highest level, moved by r²SCAN's step from its k-point to the true top, and the gap of 2.0 eV is HSE06's by our DFT code. These values leave out spin–orbit coupling, which narrows the ground state's gap by 0.04 eV.", "As the Fermi level rises through the gap, the defect's charge seems to go from 0 to −1, then −2, then −3. (0/−1) isn't settled: at a charge of 0, a further hole may well be held like the one before it, but this method can't show by how much. (−1/−2) isn't settled: at a charge of −1, a further hole may well be held like the one before it, but this method can't show by how much. (−2/−3) lies 0.73 eV above the valence-band top and 1.30 eV below the conduction-band bottom. It isn't known whether the defect can turn positive.", "Counting from the valence-band top, the study from r²SCAN's energies, in the same gap, has (0/−1) not settled; (−1/−2) not settled; (−2/−3) at 0.74 eV. That study's energy at a charge of −2 isn't plain r²SCAN's, whose self-interaction tends to spread a carrier. The trapped hole's energy is taken from its orbital, as calculated in the same structure without that carrier. Not all of that study's levels are settled.", "At a charge of −3, its 6 nearest O (at first 2.07 Å away) move about 0.1 Å outwards. At a charge of −2, with one unpaired electron and 68% of the atoms' spin on one Rh, its 6 nearest O (at first 2.07 Å away) move about 0.1 Å outwards.", "With self-interaction taken out, the study in r²SCAN traps a hole 0.74 eV from the valence-band top, at a charge of −2. Methods can differ by half an eV or more on such a carrier, even on one structure.", "The study in r²SCAN has these doubts, which the hybrid hasn't tested. With the Fermi level at the valence-band top, Sb on Rh's site and a distant vacancy of Sb together cost 3.9 eV less, so there this vacancy may turn into such a pair.", "The remaining notes are on the crystal's structure and ground state.", "In our tests on compounds of Rh, Ir, Pd, Pt or Au with oxygen or a halogen, so narrow a gap in r²SCAN was typically 45 to 65% narrower than HSE06's, which may itself be too wide."]}, "run_times": {"this_property": ["Our DFT code, r²SCAN single point (20 atoms, 36 k-points): 11 s on 4 vCPUs (Intel Xeon).", "Our DFT code, HSE06 single point with band energies (20 atoms, 75 k-points, bands at 1 k-point): 3.1 min on 16 vCPUs (Intel Xeon).", "Our DFT code, r²SCAN single point with band energies (20 atoms, 80 k-points, bands at 4 k-points): 16 s on 4 vCPUs (Intel Xeon).", "Our DFT code, r²SCAN DFPT Γ-point phonons, permittivity and Born charges with their ground state (20 atoms, 96 k-points, further k-points of its own for the field's response): 2.6 min on 16 vCPUs (Intel Xeon).", "pydefect, finite-size charge corrections, 26 runs: 2 to 4 s each on 4 vCPUs, summing to 64 s.", "Its runs, timed or not, include those on the perfect crystal, and the semilocal search for the defect's structures."]}}